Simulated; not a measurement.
{"formula": "Pr3InN", "space_group": "Pm-3m", "property": "electric field gradients and quadrupole couplings", "method": {"name": "r²SCAN+rVV10", "program": "our DFT code", "known_error": "In our tests on 74 crystals, 83 quadrupole couplings of various elements lay typically 10% from the measured ones, and within 25% four times in five, though small ones can be far off."}, "notes": ["The gradients are for atoms at rest. Vzz is the tensor's principal value of largest size.", "Spin–orbit coupling is left out, which can move the gradients at and beside In. In our tests it moved some heavy elements' by next to nothing, and Bi's in Bi₂Se₃ by over half.", "In our tests on five metals of lanthanides with 4f in the core, each relaxed in both codes, our DFT code's and VASP's gradients at atoms other than the lanthanide and Pt differed by up to a quarter, and small ones and their asymmetries by more.", "The remaining notes are on the crystal's structure and ground state.", "Pr is calculated as trivalent, with its 4f electrons held in the core, so their moment and levels are left out. Its PAW file is pslibrary's, regenerated with an added f projector that was set by agreement with VASP."], "values": {"sites": {"Pr": {"Vzz_1e21_V_per_m2": null}, "In": {"Vzz_1e21_V_per_m2": 0.0}, "N": {"Vzz_1e21_V_per_m2": 0.0}}}, "structure": {"cell": {"a": 5.06}, "sites": [["Pr", "3c", 0, 0.5, 0.5], ["In", "1a", 0, 0, 0], ["N", "1b", 0.5, 0.5, 0.5]], "relaxed_in": "r²SCAN+rVV10", "starting_structure": "a measured one from the Crystallography Open Database"}, "ground_state": {"method": "r²SCAN+rVV10", "program": "our DFT code", "energy_above_hull_meV_per_atom": 0, "magnetic_order_without_4f_moments": "none"}, "notes_on_the_results": {"notes": ["In 10²¹ V/m², Vzz comes out as −28.3 (asymmetry 0.00) at Pr. That isn't given as a value, since the 4f electrons are frozen as a round shell, which leaves out their own gradient."]}, "run_times": {"this_property": ["Our DFT code, r²SCAN+rVV10 single point with electric field gradients, 2 runs (5 atoms): 10 s (1,458 k-points) and 15 s (3,456 k-points) on 4 vCPUs (AMD EPYC)."]}}